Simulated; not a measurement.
{"formula": "BaSrSi", "space_group": "Pnma", "property": "effective masses", "method": {"name": "r²SCAN without spin–orbit coupling or phonons, as the bare bands' conductivity masses, averaged over each edge's carriers at 300 K", "program": "The DFT code and BoltzTraP2 26.3.1", "known_error": "In our tests against HSE06 with spin–orbit coupling, r²SCAN's mean masses were 8% off for the electrons of 12 semiconductors and 13% off for the holes of nine, which were mostly too light."}, "notes": ["A carrier's mass is the harmonic mean over directions.", "The distance to the next band is the least at one k-point, among the states within 0.1 eV of the edge."], "values": {"electron_mass_mₑ": 0.92, "electron_masses_by_direction_mₑ": {"along c": 0.83, "along a": 0.89, "along b": 1.1}, "electron_density_of_states_mass_mₑ": 1.2, "effective_density_of_conduction_states_at_300_K_per_cm3": 3.5e+19, "conduction_bottom_at": "Γ", "distance_to_the_next_conduction_band_eV": 0.15, "hole_mass_mₑ": 1.9, "hole_masses_by_direction_mₑ": {"along b": 1.8, "along c": 1.9, "along a": 2.1}, "hole_density_of_states_mass_mₑ": 2.8, "effective_density_of_valence_states_at_300_K_per_cm3": 1.2e+20, "valence_top_at": "Γ", "distance_to_the_next_valence_band_eV": 0.0}, "structure": {"cell": {"a": 8.121, "b": 5.326, "c": 10.083}, "sites": [["Ba", "4c", 0.1496, 0.25, 0.0822], ["Sr", "4c", 0.0128, 0.25, 0.6653], ["Si", "4c", 0.2355, 0.25, 0.4001]], "relaxed_in": "r²SCAN", "starting_structure": "a calculated one from the Alexandria database"}, "ground_state": {"method": "r²SCAN", "program": "dft", "energy_above_hull_meV_per_atom": 62, "magnetic_order": "none"}, "notes_on_the_results": {"notes": ["The remaining notes are on the crystal's structure and ground state.", "The crystal lies 62 meV per atom above another structure of this formula, one built by analogy with a form of BaCaSi, in space group Pnma too but with its atoms arranged differently.", "At its size, the gap in r²SCAN is typically 20 to 40% too narrow, by our tests, and can be under half the real one."]}, "run_times": {"this_property": ["r²SCAN single point with band energies, 2 runs (12 atoms, 48 k-points): 8 s (bands at 2 k-points) and 21 s (bands at 30 k-points) on 4 vCPUs (AMD EPYC).", "r²SCAN single point with band energies, 5 runs (12 atoms, 48 k-points): from 16 s (bands at 174 k-points) to 29 s (bands at 320 k-points) on 16 vCPUs (AMD EPYC), summing to 1.7 min.", "BoltzTraP2, band interpolation and Boltzmann transport (12 atoms, 10 bands, 680 irreducible k-points): 12 s on 4 vCPUs (Intel Xeon).", "Together these used 30 vCPU-minutes."]}}